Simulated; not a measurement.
{"formula": "Ba2YbBiO6", "space_group": "R-3", "property": "dielectric response", "method": {"name": "r²SCAN finite displacements for the vibrations and the Born charges, by forces and Berry phases, and PBEsol+U (U = 5.4 eV on Yb) perturbation theory for the electronic permittivity, at 0 K, in its magnetic order and averaged over that order's domains", "program": "dft", "known_error": "In our tests on magnetic insulators, nearly all with a U, PBEsol's electronic permittivity on its own structures was typically 17% above the measured one (17 crystals, whose mean errors ran from 5 to 40%), and in CrN, where it stood in as it does here, both permittivities were about 35% above those of one measured film."}, "notes": ["The indices and the reflectance, at normal incidence, hold well below the gap and above the vibrations, and the polarisability is by Clausius and Mossotti's relation. A single permittivity is a mean over directions, and the single index and the reflectance follow from the mean electronic permittivity. The principal indices are listed lowest first, and the birefringence is their spread.", "Tensors have x along a and y in the plane of a and b, and a Born tensor is that of the atom at its site's listed position, with a row for each direction of the field.", "The listed frequencies are harmonic, at Γ and transverse, with each degenerate set given once. Stability away from Γ wasn't calculated.", "The values leave out spin–orbit coupling.", "The remaining notes are on the crystal's structure and ground state.", "r²SCAN binds trivalent Yb too weakly, by about 0.6 eV for each Yb atom beyond its usual error, and divalent YbCl₂ by 0.4, in our tests against measurement. It also puts Yb's filled 4f levels too high, which narrows the gap of a compound of divalent Yb or closes it.", "Beside the open 4f shell of trivalent Ce, Eu or Yb, the gap in r²SCAN usually opens at the 4f levels, and was 4 to 8 times too narrow in our tests on five oxides.", "With spin–orbit coupling a gap in r²SCAN is usually too narrow, so it needn't be nearer the real one than the gap without.", "r²SCAN can choose the wrong magnetic order, or give one to a crystal that really has none."], "caution": "Some of these results are doubtful; see the notes after them.", "structure": {"cell": {"a": 6.056, "c": 14.709}, "sites": [["Ba", "6c", 0, 0, 0.2504], ["Yb", "3a", 0, 0, 0], ["Bi", "3b", 0, 0, 0.5], ["O", "18f", 0.0079, 0.4654, 0.2486]], "relaxed_in": "r²SCAN", "starting_structure": "a calculated one from the Materials Project"}, "values": {"static_permittivity": 23.5, "electronic_permittivity": 5.06, "ionic_permittivity": 18.4, "refractive_index": 2.25, "principal_refractive_indices": [2.236, 2.256, 2.256], "birefringence": 0.02, "reflectance_below_the_gap": 0.148, "electronic_polarisability_Å3_per_formula_unit": 21.4, "static_permittivity_tensor": [[21.9, 0, 0], [0, 21.9, 0], [0, 0, 26.6]], "electronic_permittivity_tensor": [[5.09, 0, 0], [0, 5.09, 0], [0, 0, 5.0]], "born_charges_e": [{"site": "Ba", "mean": 2.7, "tensor": [[2.74, 0.04, 0], [-0.04, 2.74, 0], [0, 0, 2.63]]}, {"site": "Yb", "mean": 4.35, "tensor": [[4.37, -0.26, 0], [0.26, 4.37, 0], [0, 0, 4.32]]}, {"site": "Bi", "mean": 5.0, "tensor": [[5.03, 0.2, 0], [-0.2, 5.03, 0], [0, 0, 4.95]]}, {"site": "O", "mean": -2.46, "tensor": [[-2.72, -0.45, 0.65], [-0.44, -2.24, 0.39], [0.64, 0.38, -2.42]]}], "infrared_active_frequencies_cm-1": [95, 109, 173, 174, 200, 237, 240, 251, 544, 550], "permittivity_that_each_adds": [3.77, 3.78, 1.44, 3.03, 0.06, 0.97, 0.6, 3.58, 0.41, 0.78], "other_optical_frequencies_cm-1": [35, 94, 107, 134, 320, 334, 510, 676], "highest_polar_longitudinal_frequency_cm-1": 634}, "ground_state": {"method": "r²SCAN", "program": "dft", "energy_above_hull_meV_per_atom": 0, "magnetic_order": "antiferromagnetic"}, "notes_on_the_results": {"notes": ["Perturbation theory here doesn't take r²SCAN with spin, so the electronic permittivity is PBEsol+U's, on the same structure. HSE06 gave no electronic permittivity. The electrons did not reach self-consistency. So PBEsol stood in for HSE06, with a U of 5.4 eV on Yb. In our tests PBEsol+U's value was 8 to 34% above HSE06's in seven magnets, and 81% in one with a narrow gap, so it doesn't compare well with another crystal's in HSE06.", "Of the 18.4 that the ions add to the mean permittivity, 3.78 comes from the vibration at 109 cm⁻¹ (kinetic energy 62% Ba, 16% Bi, 11% Yb and 11% O), 3.77 from that at 95 cm⁻¹ (61% Ba, 16% O and 16% Bi) and 3.58 from that at 251 cm⁻¹ (65% O and 32% Bi). The polar vibrations' mean frequency, weighted by what each adds and taken over inverse squares, is 138 cm⁻¹.", "The lowest optical vibration's kinetic energy is 94% O, and the highest one's 100% O.", "With so narrow a gap the electronic permittivity can be far off.", "Whether it has a gap depends on its magnetic state, since it is a metal in at least one other that was tried.", "The structure's symmetry forbids piezoelectricity.", "For comparison, the crystal was relaxed again and calculated wholly in PBEsol, with a U of 5.4 eV on Yb. Its volume there is 1.4% smaller. Its gap on the k-mesh is then 1.89 eV. That gives a mean electronic permittivity of 5.10 and a static one of 25.6, with the lowest vibration at 25 cm⁻¹. That relaxation, and any run in PBEsol with phonons or Berry phases, count in this record's times, but not in its values."]}, "run_times": {"this_property": ["r²SCAN finite-difference Γ-point phonons with their ground state (20 atoms, 72 k-points, spin-polarised): 98 min on 16 vCPUs (AMD EPYC).", "r²SCAN single point with Berry-phase polarisation, 31 runs (20 atoms, 180 k-points, spin-polarised): 7.7 to 52 min each on 16 vCPUs (AMD EPYC), summing to 13 h.", "r²SCAN single point with Berry-phase polarisation, with its SCF unconverged, 3 runs (20 atoms, 180 k-points, spin-polarised): 8.6 to 11 min each on 16 vCPUs (AMD EPYC), summing to 29 min.", "HSE06 single point, with its SCF unconverged, 2 runs (20 atoms, 36 k-points, spin-polarised): 2.5 to 3.3 min each on 16 vCPUs (AMD EPYC).", "PBEsol+U single point, 6 runs (20 atoms, spin-polarised): from 22 s (18 k-points, light settings) to 4.2 min (36 k-points) on 4 vCPUs (AMD EPYC), summing to 7.3 min.", "PBEsol+U single point, 2 runs (20 atoms, spin-polarised): 49 s (108 k-points) and 81 s (120 k-points) on 16 vCPUs (AMD EPYC).", "PBEsol+U search for the lowest filling of the orbitals, 3 runs (20 atoms, 8 k-points, spin-polarised, light settings): 15 s to 3.0 min each on 4 vCPUs (AMD EPYC), summing to 3.6 min.", "PBEsol+U single point with band energies, 6 runs (20 atoms, spin-polarised): from 41 s (108 k-points, bands at 34 k-points) to 75 s (108 k-points, bands at 111 k-points) on 16 vCPUs (AMD EPYC), summing to 6.3 min.", "PBEsol+U DFPT permittivity and Born charges with their ground state (20 atoms, 60 k-points, 576-point k-mesh for the field's response in a reduced basis, spin-polarised): 8.2 min on 32 vCPUs (Intel Xeon).", "PBEsol+U relaxation (20 atoms, 36 k-points, spin-polarised, 7 steps): 2.6 min on 16 vCPUs (AMD EPYC).", "PBEsol+U DFPT Γ-point phonons, permittivity and Born charges with their ground state (20 atoms, 60 k-points, 144-point k-mesh for the field's response in a reduced basis, spin-polarised): 72 min on 16 vCPUs (AMD EPYC).", "Together these used 268 vCPU-hours."]}}